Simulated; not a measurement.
{"formula": "C12H16AgBF4N4O2", "space_group": "P-4", "property": "Bader charges", "method": {"name": "r²SCAN+rVV10, with Bader's analysis of the density", "program": "our DFT code", "known_error": "In our tests on over 100 crystals, our DFT code's and VASP's mean charges of an element differed by 0.01 e in the median, and by about 0.3 e at most, in perchlorates, where our DFT code's match a calculation with all the electrons."}, "notes": ["Sites are numbered by element in the order of the structure's list, and are given only where an element's atoms differ by 0.05 e or more.", "A Bader charge is not an oxidation state: in a salt it's usually smaller, and in an alloy it also counts how the atoms share the space.", "Our own script averages the atoms' charges, and gives any maximum of the density on a bond between two like atoms of a non-metal or metalloid to those atoms.", "The remaining notes are on the crystal's structure and ground state.", "r²SCAN+rVV10 puts Cu's and Ag's filled d levels too high, so such a compound's gap is typically 0.6 to 1.1 eV too narrow, and can close."], "structure": {"cell": {"a": 8.59, "c": 5.483}, "sites": [["Ag", "1a", 0, 0, 0], ["B", "1c", 0.5, 0.5, 0], ["C", "4h", 0.0979, 0.4077, 0.2218], ["C", "4h", 0.156, 0.2407, 0.5767], ["C", "4h", 0.2219, 0.3311, 0.3795], ["O", "2g", 0, 0.5, 0.3713], ["N", "4h", 0.1022, 0.1702, 0.7341], ["H", "4h", 0.0283, 0.3199, 0.1266], ["H", "4h", 0.1576, 0.4794, 0.0858], ["H", "4h", 0.2985, 0.4187, 0.4598], ["H", "4h", 0.2938, 0.2546, 0.2664], ["F", "4h", 0.3936, 0.4198, 0.8524]], "relaxed_in": "r²SCAN+rVV10", "starting_structure": "a measured one from the Crystallography Open Database"}, "values": {"mean_charges_e": {"Ag": 0.75, "B": 2.52, "C": 0.55, "O": -1.13, "N": -1.36, "H": 0.09, "F": -0.87}, "charges_of_unlike_sites_e": {"C1": 0.53, "C2": 1.0, "C3": 0.11, "H1": 0.04, "H2": 0.07, "H3": 0.13, "H4": 0.11}, "mean_basin_volumes_Å3": {"Ag": 20.5, "B": 1.0, "C": 8.4, "O": 15.3, "N": 19.7, "H": 6.2, "F": 15.5}}, "ground_state": {"method": "r²SCAN+rVV10", "program": "our DFT code", "energy_above_hull_meV_per_atom": 291, "magnetic_order": "none"}, "notes_on_the_results": {"notes": ["The basins leave out 3% of the cell, where the density is under 0.001 electrons per bohr³.", "The remaining notes are on the crystal's structure and ground state.", "Its volume ends 12% smaller than in the measured structure from which it began. The calculation leaves out thermal and zero-point expansion."]}, "run_times": {"this_property": ["Our DFT code, r²SCAN+rVV10 single point with Bader charges (40 atoms, 90 k-points): 29 s on 16 vCPUs (AMD EPYC)."]}}